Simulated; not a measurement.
{"formula": "Ca4BiNTe", "space_group": "Cmcm", "property": "orbital make-up of the electronic states", "method": {"name": "r²SCAN+rVV10, with Löwdin's projections of the states", "program": "our DFT code", "known_error": "In our tests on 61 crystals, our DFT code and VASP agreed within 0.05 eV on a centre and 1 point on a share nine times in ten, but another choice of orbitals often changes a share by 10 to 60% of itself, and typically moves a centre by 0.1 eV, or by 0.3 for an early metal's d and 0.7 for a metal's p."}, "notes": ["Our DFT code projects the states on free atoms' orbitals, made orthogonal by Löwdin's method, and our own script averages over energy, so counts and shares are approximate.", "A shell's centre is the mean energy of the middle 80% of its filled states, over all its element's atoms, and its marks are the means around their 10% and 90% points. Its count includes its share of the bonds, so a formally empty shell has one too.", "What a shell has below the lowest energy that is counted, as in the 2s bands of N, O and F, is left out, so its count can be short.", "Energies are from the valence-band top, and states are counted down to −12 eV, or −17 for Bi 6s and Te 5s. A shell may have gaps between its marks, so its centre is a mean and needn't be a level. Weight in a distant band can pull a mark far out, and the centre too.", "The shares of the highest filled and the lowest empty state are means over any states that are degenerate with them. Those within 0.3 eV can differ, since a flatter band nearby can outweigh that state.", "The rest of the states lies in shells that aren't named, such as most elements' outer s, or in no orbital, as between the atoms. Most metals' empty p shells aren't projected on, so their neighbours' counts and shares take in part of that weight.", "The empty d shell of Ca is projected on for the shares, and not for the counts.", "The d shell of Ca is wide enough to take in part of the neighbours' states, so its weight in the filled states can be too high.", "These states are calculated without spin–orbit coupling, which would split Bi 6p and Te 5p.", "The remaining notes are on the crystal's structure and ground state.", "Without spin–orbit coupling, the gap in r²SCAN+rVV10 of a compound of Pb, Bi or Po can be far wider than the real one, as it is in PbTe and Bi₂Te₃.", "With spin–orbit coupling a gap in r²SCAN+rVV10 is usually too narrow, so it needn't be nearer the real one than the gap without."], "values": {"filled_shells": {"Bi 6s": {"electrons_per_atom": 1.8, "centre_eV": -10.01, "lower_mark_eV": -10.1, "upper_mark_eV": -9.8}, "Bi 6p": {"electrons_per_atom": 5.0, "centre_eV": -1.36, "lower_mark_eV": -2.6, "upper_mark_eV": -0.7}, "N 2p": {"electrons_per_atom": 4.9, "centre_eV": -1.65, "lower_mark_eV": -2.6, "upper_mark_eV": -0.9}, "Te 5s": {"electrons_per_atom": 1.8, "centre_eV": -11.46, "lower_mark_eV": -11.5, "upper_mark_eV": -11.3}, "Te 5p": {"electrons_per_atom": 5.3, "centre_eV": -3.15, "lower_mark_eV": -3.7, "upper_mark_eV": -1.8}}, "shares_within_0.3_eV_of_the_valence_band_top_percent": {"Bi 6p": 49, "N 2p": 31, "Te 5p": 9, "Ca 3d": 9, "the rest": 3}, "shares_within_0.3_eV_of_the_conduction_band_bottom_percent": {"Ca 3d": 84, "Bi 6p": 2, "Te 5p": 1, "the rest": 13}, "shares_of_the_highest_filled_state_percent": {"Bi 6p": 51, "N 2p": 36, "Te 5p": 9, "Ca 3d": 2, "the rest": 3}, "shares_of_the_lowest_empty_state_percent": {"Ca 3d": 87, "the rest": 13}}, "structure": {"cell": {"a": 6.768, "b": 15.988, "c": 6.774}, "sites": [["Ca", "4c", 0, 0.0943, 0.25], ["Ca", "4c", 0, 0.4029, 0.25], ["Ca", "8d", 0.25, 0.25, 0], ["Bi", "4c", 0, 0.8936, 0.25], ["N", "4c", 0, 0.2515, 0.25], ["Te", "4c", 0, 0.6067, 0.25]], "relaxed_in": "r²SCAN+rVV10", "starting_structure": "a calculated one from the Alexandria database"}, "ground_state": {"method": "r²SCAN+rVV10", "program": "our DFT code", "energy_above_hull_meV_per_atom": 28, "magnetic_order": "none"}, "run_times": {"this_property": ["Our DFT code, r²SCAN+rVV10 single point with density of states, 2 runs (14 atoms, 5×5×5 k-mesh, 648-point k-mesh for the density of states): 40 to 44 s each on 16 vCPUs (AMD EPYC).", "Of these, the runs added for the analysis of the shells (methods run: r²SCAN+rVV10) used 12 vCPU-minutes.", "Of these, the runs added for the analysis of the band edges (methods run: r²SCAN+rVV10) used 11 vCPU-minutes.", "A calculation may also rest on runs that weren't added for it."]}}